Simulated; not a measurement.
{"formula": "NaY(SeO3)2", "space_group": "Pna2_1", "property": "refractive index and optical absorption", "method": {"name": "r²SCAN by independent particles, moved to HSE06's gap, without excitons, local fields, phonons or spin–orbit coupling", "program": "dft", "known_error": "In our tests on 54 crystals with direct gaps over 1.2 eV, it missed the refractive index measured below the gap by 3% on average, while Abbe numbers were about a quarter too high, and absorption near the edge was often only half the measured."}, "notes": ["Local fields, which are strong in a molecule or a molecular ion, would lower the index most along its bonds, and can halve the birefringence.", "Coordinates of k are in the reciprocal axes of the conventional cell.", "The remaining notes are on the crystal's structure and ground state.", "The gap in r²SCAN is typically 20 to 30% too narrow, by our tests."], "values": {"refractive_index_at_long_wavelengths": 1.81, "electronic_permittivity": 3.28, "refractive_index_at_589_nm": 1.84, "refractive_index_at_589_nm_by_polarisation": {"along a": 1.78, "along b": 1.84, "along c": 1.9}, "birefringence_at_long_wavelengths": 0.114, "birefringence_at_589_nm": 0.122, "abbe_number": 39, "onset_of_direct_absorption_at_1_per_μm_eV": 5.72, "onset_above_band_gap_eV": 0.03, "onset_of_direct_absorption_at_10_per_μm_eV": 5.94, "direct_absorption_at_589_nm_per_μm": 0, "efficiency_of_an_ideal_solar_cell_0.5_μm_thick_by_direct_absorption_percent": 0.0}, "structure": {"cell": {"a": 12.778, "b": 8.523, "c": 5.398}, "sites": [["Na", "4a", 0.1188, 0.0105, 0], ["Y", "4a", 0.0845, 0.6764, 0.4484], ["Se", "4a", 0.0816, 0.2651, 0.5027], ["Se", "4a", 0.2029, 0.4694, 0.9554], ["O", "4a", 0.0153, 0.1481, 0.7017], ["O", "4a", 0.0155, 0.4353, 0.5864], ["O", "4a", 0.028, 0.2186, 0.2267], ["O", "4a", 0.1732, 0.9059, 0.403], ["O", "4a", 0.1999, 0.6289, 0.7667], ["O", "4a", 0.215, 0.5482, 0.2451]], "relaxed_in": "r²SCAN", "starting_structure": "a measured one from the Crystallography Open Database"}, "ground_state": {"method": "r²SCAN", "program": "dft", "energy_above_hull_meV_per_atom": 0, "magnetic_order": "none"}, "notes_on_the_results": {"notes": ["Every transition is moved up by 0.98 eV, which makes the least direct gap 5.69 eV, as in HSE06. That is also its band gap.", "The transition across r²SCAN's least direct gap, at a point near k = (0.5, 0.48, 0.39), is weak: its Kane energy 2|p|²/m is 0.29 eV, as a mean over polarisations (0.00 along a, 0.86 along b and 0.00 along c). The first transition at that point whose mean Kane energy is 1 eV or more lies 0.64 eV higher.", "Some polarisation reaches 1 per μm at 5.69 eV, and at 5.86 eV all of them do, a spread of 0.16 eV. By axis, it is first reached at 5.86 eV along a, 5.69 eV along b and 5.74 eV along c.", "Up to 13 eV, the mean ε₂, smoothed by 0.1 eV, has peaks of 3.8 at 7.0 eV, 3.9 at 8.6 eV and 3.4 at 11.2 eV.", "The onsets share the error of HSE06's gap. In our tests on crystals other than halides to which it gave 4 to 6 eV, HSE06 missed 14 measured band gaps by 0.4 eV on average, nearly always too narrow, and 28 edges of absorption by as much, either way."]}, "run_times": {"this_property": ["HSE06 single point with band energies, 2 runs (40 atoms, 18 k-points): 31 s (bands at 1 k-point) and 52 s (bands at 9 k-points) on 32 vCPUs (AMD EPYC).", "r²SCAN single point with independent-particle optics (40 atoms, 36 k-points, 18-point k-mesh for the optics, 320 bands, k·p interpolation between the k-points): 67 s on 16 vCPUs (AMD EPYC).", "r²SCAN single point with independent-particle optics (40 atoms, 36 k-points, 1 k-point for the optics, 97 empty bands): 42 s on 16 vCPUs (AMD EPYC).", "Together these used 73 vCPU-minutes."]}}